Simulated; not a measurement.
{"formula": "TlScGa2Br6", "space_group": "R3", "property": "orbital make-up of the electronic states", "method": {"name": "r²SCAN+rVV10, with Löwdin's projections of the states", "program": "our DFT code", "known_error": "In our tests on 61 crystals, our DFT code and VASP agreed within 0.05 eV on a centre and 1 point on a share nine times in ten, but another choice of orbitals often changes a share by 10 to 60% of itself, and typically moves a centre by 0.1 eV, or by 0.3 for an early metal's d and 0.7 for a metal's p."}, "notes": ["Our DFT code projects the states on free atoms' orbitals, made orthogonal by Löwdin's method, and our own script averages over energy, so counts and shares are approximate.", "A shell's centre is the mean energy of the middle 80% of its filled states, over all its element's atoms, and its marks are the means around their 10% and 90% points. Its count includes its share of the bonds, so a formally empty shell has one too.", "Energies are from the valence-band top, and states are counted down to −17 eV. A shell may have gaps between its marks, so its centre is a mean and needn't be a level. Weight in a distant band can pull a mark far out, and the centre too.", "The shares of the highest filled and the lowest empty state are means over any states that are degenerate with them. Those within 0.3 eV can differ, since a flatter band nearby can outweigh that state.", "The rest of the states lies in shells that aren't named, such as most elements' outer s, or in no orbital, as between the atoms. Most metals' empty p shells aren't projected on, so their neighbours' counts and shares take in part of that weight.", "The d shell of Sc is wide enough to take in part of the neighbours' states, so its weight in the filled states can be too high.", "These states are calculated without spin–orbit coupling, which would split Br 4p and Tl 6p.", "The remaining notes are on the crystal's structure and ground state.", "The gap of a halide in r²SCAN+rVV10 is typically 25 to 35% too narrow, by our tests."], "structure": {"cell": {"a": 7.601, "c": 19.821}, "sites": [["Tl", "3a", 0, 0, 0], ["Sc", "3a", 0, 0, 0.489], ["Ga", "3a", 0, 0, 0.2929], ["Ga", "3a", 0, 0, 0.8095], ["Br", "9b", 0.0201, 0.7309, 0.4056], ["Br", "9b", 0.0157, 0.2957, 0.5621]], "relaxed_in": "r²SCAN+rVV10", "starting_structure": "a calculated one from the Alexandria database"}, "values": {"filled_shells": {"Tl 6s": {"electrons_per_atom": 1.9, "centre_eV": -4.25, "lower_mark_eV": -5.5, "upper_mark_eV": -1.3}, "Tl 6p": {"electrons_per_atom": 0.8, "centre_eV": null, "lower_mark_eV": null, "upper_mark_eV": -2.0}, "Sc 3d": {"electrons_per_atom": 1.5, "centre_eV": null, "lower_mark_eV": null, "upper_mark_eV": -1.2}, "Ga 4s": {"electrons_per_atom": 1.9, "centre_eV": -3.2, "lower_mark_eV": -5.4, "upper_mark_eV": -0.4}, "Ga 4p": {"electrons_per_atom": 0.9, "centre_eV": null, "lower_mark_eV": null, "upper_mark_eV": -1.8}, "Br 4p": {"electrons_per_atom": 5.4, "centre_eV": -2.63, "lower_mark_eV": -4.2, "upper_mark_eV": -1.3}}, "shares_within_0.3_eV_of_the_valence_band_top_percent": {"Br 4p": 50, "Ga 4s": 41, "Sc 3d": 5, "Ga 4p": 2, "the rest": 2}, "shares_within_0.3_eV_of_the_conduction_band_bottom_percent": {"Sc 3d": 83, "Br 4p": 6, "Ga 4p": 5, "Tl 6p": 3, "the rest": 2}, "shares_of_the_highest_filled_state_percent": {"Br 4p": 48, "Ga 4s": 43, "Sc 3d": 6, "Ga 4p": 1, "Tl 6p": 1, "the rest": 1}, "shares_of_the_lowest_empty_state_percent": {"Sc 3d": 78, "Ga 4p": 9, "Tl 6p": 8, "Br 4p": 2, "the rest": 3}}, "ground_state": {"method": "r²SCAN+rVV10", "program": "our DFT code", "energy_above_hull_meV_per_atom": 122, "magnetic_order": "none"}, "notes_on_the_results": {"notes": ["Part of Tl 6p lies far down, among the s bands, which pull its lower mark down to −14.9 eV, and can pull its centre too, which comes out at −5.10 eV, so neither is given as a value.", "Part of Sc 3d lies far down, among the s bands, which pull its lower mark down to −9.8 eV, and can pull its centre too, which comes out at −3.08 eV, so neither is given as a value.", "Part of Ga 4p lies far down, among the s bands, which pull its lower mark down to −14.9 eV, and can pull its centre too, which comes out at −4.74 eV, so neither is given as a value."]}, "run_times": {"this_property": ["Our DFT code, r²SCAN+rVV10 single point with density of states (10 atoms, 4×4×4 k-mesh, 9×9×9 k-mesh for the density of states): 44 s on 16 vCPUs (Intel Xeon)."]}}